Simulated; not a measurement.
{"material": "Im-3m Cs(100) on P6/mmm TiB₂(10-12)", "family": "joints between two conductors", "design": {"substrate": "TiB2", "film": "Cs", "fit": 1}, "method": "One abrupt interface between two stoichiometric slabs in vacuum, at 0 K, with the film strained to the substrate. Each crystal was relaxed beforehand in r²SCAN+rVV10 in VASP. The learned potential PET-MAD ranked its faces and endings, and with D3 chose the arrangement, and but for a ferromagnet set the film's thinning and inner displacements and each slab's far face, which DFT holds as they are. r²SCAN+rVV10 in our DFT code (PAW, 480 eV, dipole correction) relaxed up to 6 Å on each side of the interface, and the same atoms of each slab alone, for up to three pairs of endings. The values are those of the pair with the highest work of separation less what its two cuts cost in the potential.", "check_against_measurements": {"summary": "The works were compared with published values for 30 pairs. The 6 pairs of solid elements, whose values rest on estimated surface energies, were 0.27 J/m² off (root mean square), but the 24 of a metal on a carbide, nitride or boride, mostly measured as liquid drops and then raised by 28% (the median by which the solid metals' calculated surface energies exceed their liquids' measured surface tensions), were 1.3 J/m² too high on average, and their differences hardly beat predicting none (1.15 against 1.26 J/m²). The work functions of 41 faces, nearly all of elements, were 0.31 eV off, and 0.11 eV too low on average. Works between other compounds, and the distance, are unchecked. About a fifth of the library was added after this comparison: most of its magnets, ordered alloys and semimetals, every crystal of over 24 atoms, and those with Pr, Nd or a noble gas.", "properties": {"work of separation": {"bar": "missed, with an error in a change of 1.18 J/m², against a bar of 0.45 and 1.44 for predicting no change", "least_change_taken_as_resolved": "1.45 J/m²"}, "contact potential": {"bar": "missed, with an error in a change of 0.41 eV, against a bar of 0.30 and 0.82 for predicting no change", "least_change_taken_as_resolved": "0.45 eV"}}}, "known_limit": "Where a line on other endings gives only their values, their warnings weren't printed. Such an ending may have a field, charge in its bands, next to no gap or rearranged atoms, as about half of those in a test of junctions did.", "warnings": ["Nothing tests whether the two crystals would react, or whether this interface could be grown. Other faces, endings or oxygen contents can give very different values."], "caution": "Some of these results are doubtful; see the notes after them.", "substrate": {"formula": "TiB2", "space_group": "P6/mmm", "lattice_lengths_A": [3.026, 3.026, 3.219], "face": "(10-12)", "cells_in_the_ending": 1, "outer_planes_before_relaxing": "B, B at 0.5 Å, Ti at 0.9 Å, B at 1.4 Å", "bare_work_function_eV": 5.14}, "film": {"formula": "Cs", "space_group": "Im-3m", "lattice_lengths_A": [6.161, 6.161, 6.161], "face": "(100)", "cells_in_the_ending": 1, "outer_planes_before_relaxing": "Cs, Cs at 3.1 Å", "bare_work_function_eV": 2.05}, "fit": "1 cell of Cs(100) on 2 of TiB₂(10-12), with [010] along [1-210], in 37.2 Å² and 52 atoms; the film is strained by −0.1% and −1.8% in the plane and −0.2% along its normal", "values": {"work_of_separation_J_per_m2": 1.27, "shortest_distance_across_A": 3.11, "contact_potential_eV": -3.09}, "standard_errors": {}, "definitions": {"work_of_separation_J_per_m2": "The energy to part the interface into two relaxed slabs, with the film still strained.", "shortest_distance_across_A": "The shortest distance between an atom of the substrate and one of the film.", "contact_potential_eV": "The film's work function less the substrate's, on the bare faces that join."}, "search": ["the learned potential PET-MAD, with D3's dispersion, relaxed 32 placings of 2 pairs of endings, and has a work of separation of 1.34 J/m² for this one", "TiB₂ ends, before relaxing and in one cell of its face, in B, B at 0.5 Å, Ti at 0.9 Å, B at 1.4 Å"], "other_endings": ["in the same DFT with TiB₂ ending in Ti, B at 0.5 Å, B at 0.9 Å, Ti at 1.4 Å, which ranks 0.35 J/m² behind: contact potential −1.39 eV and work of separation 0.94 J/m²"], "bonding": "shortest distance across 3.11 Å (Cs–B, the film's atom first); contacts within 1.17 times their covalent radii and 0.7 Å of both atoms' shortest: Cs–B 21.5 per nm² at 3.11–3.79 Å, Cs–Ti 5.4 per nm² at 3.66 Å", "structure": {"cell_A": [[6.053, 0.0, 0.0], [0.0, 6.151, 0.0], [0.0, 0.0, 33.6]], "symbols": "Ti B B Ti B B Ti B B Ti B B Ti B B Ti B B Ti B B Ti B B Ti B B Ti B B Ti B B Ti B B Ti B B Ti B B Ti B B Ti B B Cs Cs Cs Cs", "substrate_atoms": 48, "positions_from_the_learned_potential_A": [[6.05, 0.59, 6.74], [3.03, 4.39, 7.18], [1.51, 5.12, 7.43], [1.51, 2.85, 8.04], [1.51, 0.48, 8.46], [6.05, 1.24, 8.92], [0.0, 5.06, 9.42], [3.03, 2.72, 9.87], [1.51, 3.47, 10.3], [1.51, 1.13, 10.76], [1.51, 4.96, 11.23], [0.0, 5.7, 11.68], [0.0, 3.37, 12.13], [3.03, 1.03, 12.59], [1.51, 1.78, 13.04], [1.51, 5.6, 13.51], [1.52, 3.27, 13.95], [6.05, 4.03, 14.4], [6.05, 1.65, 14.84], [3.03, 5.51, 15.41], [1.51, 0.1, 15.86], [1.51, 3.85, 16.18], [1.51, 1.64, 16.69], [0.0, 2.4, 16.98], [3.02, 0.59, 6.74], [0.0, 4.39, 7.18], [4.54, 5.12, 7.43], [4.54, 2.85, 8.04], [4.54, 0.48, 8.46], [3.03, 1.24, 8.92], [3.03, 5.06, 9.42], [6.05, 2.72, 9.87], [4.54, 3.47, 10.3], [4.54, 1.13, 10.76], [4.54, 4.96, 11.23], [3.03, 5.7, 11.68], [3.03, 3.37, 12.13], [0.0, 1.03, 12.59], [4.54, 1.78, 13.04], [4.54, 5.6, 13.52], [4.54, 3.27, 13.95], [3.03, 4.03, 14.4], [3.03, 1.65, 14.86], [0.0, 5.51, 15.41], [4.54, 0.1, 15.86], [4.55, 3.85, 16.19], [4.54, 1.64, 16.69], [3.03, 2.43, 17.01], [0.13, 2.19, 26.86], [3.13, 5.27, 23.67], [0.02, 2.53, 19.98], [2.99, 5.92, 18.86]], "relaxed_positions_A": [[6.05, 0.59, 6.74], [3.03, 4.39, 7.18], [1.51, 5.12, 7.43], [1.51, 2.85, 8.04], [1.51, 0.48, 8.46], [6.05, 1.24, 8.92], [0.0, 5.06, 9.42], [3.03, 2.72, 9.87], [1.51, 3.47, 10.3], [1.51, 1.13, 10.76], [1.51, 4.96, 11.23], [0.0, 5.7, 11.68], [-0.0, 3.36, 12.14], [3.03, 1.03, 12.6], [1.51, 1.78, 13.05], [1.51, 5.6, 13.52], [1.51, 3.27, 13.97], [6.05, 4.03, 14.42], [6.05, 1.66, 14.86], [3.03, 5.51, 15.41], [1.51, 0.1, 15.85], [1.51, 3.88, 16.2], [1.51, 1.66, 16.68], [0.0, 2.42, 16.96], [3.02, 0.59, 6.74], [0.0, 4.39, 7.18], [4.54, 5.12, 7.43], [4.54, 2.85, 8.04], [4.54, 0.48, 8.46], [3.03, 1.24, 8.92], [3.03, 5.06, 9.42], [6.05, 2.72, 9.87], [4.54, 3.47, 10.3], [4.54, 1.13, 10.76], [4.54, 4.96, 11.23], [3.03, 5.7, 11.68], [3.03, 3.37, 12.14], [-0.0, 1.03, 12.6], [4.54, 1.78, 13.05], [4.54, 5.6, 13.52], [4.54, 3.27, 13.97], [3.03, 4.03, 14.42], [3.03, 1.66, 14.88], [-0.0, 5.51, 15.41], [4.54, 0.1, 15.86], [4.55, 3.88, 16.2], [4.54, 1.66, 16.68], [3.03, 2.44, 16.99], [0.12, 2.24, 26.97], [3.12, 5.32, 23.79], [0.02, 2.51, 20.06], [3.02, 5.89, 18.86]], "largest_force_eV_per_A": 0.02}, "notes_on_the_results": {"warnings": ["The interface has rearranged, moving an atom of Cs in Cs by 1.4 Å. The work includes that, and another search could end elsewhere."]}, "run_times": ["structure search with the learned potential PET-MAD and D3 (52 atoms): 105 s on 16 vCPUs (Intel Xeon).", "r²SCAN+rVV10 relaxation of a slab in our DFT code, 3 runs (4 to 52 atoms): 29 to 288 s each on 16 vCPUs (AMD EPYC, Intel Xeon).", "r²SCAN+rVV10 single point of a slab in our DFT code, 3 runs (4 to 52 atoms): 12 to 141 s each on 16 vCPUs (AMD EPYC).", "r²SCAN+rVV10 relaxation of a slab in our DFT code, 2 runs (48 atoms): 43 to 70 s each on 16 vCPUs (AMD EPYC).", "r²SCAN+rVV10 single point of a slab in our DFT code, 2 runs (48 atoms): 23 to 51 s each on 16 vCPUs (AMD EPYC, Intel Xeon)."]}